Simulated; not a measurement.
{"formula": "CoC34O4", "space_group": "R-3m", "property": "Bader charges", "method": {"name": "r²SCAN+rVV10, with Bader's analysis of the density", "program": "our DFT code", "known_error": "In our tests on over 100 crystals, our DFT code's and VASP's mean charges of an element differed by 0.01 e in the median, and by about 0.3 e at most, in perchlorates, where our DFT code's match a calculation with all the electrons."}, "notes": ["Sites are numbered by element in the order of the structure's list, and are given only where an element's atoms differ by 0.05 e or more.", "A Bader charge is not an oxidation state: in a salt it's usually smaller, and in an alloy it also counts how the atoms share the space.", "Our own script averages the atoms' charges, and gives any maximum of the density on a bond between two like atoms of a non-metal or metalloid to those atoms."], "structure": {"cell": {"a": 12.035, "c": 21.381}, "sites": [["Co", "6c", 0, 0, 0.0628], ["C", "6c", 0, 0, 0.1445], ["C", "18h", 0.0852, 0.9148, 0.9428], ["C", "18h", 0.1431, 0.8569, 0.588], ["C", "18h", 0.1672, 0.8328, 0.5273], ["C", "36i", 0.0015, 0.1184, 0.3486], ["C", "36i", 0.0137, 0.2216, 0.6122], ["C", "36i", 0.0138, 0.4095, 0.155], ["C", "36i", 0.0389, 0.4593, 0.0919], ["O", "6c", 0, 0, 0.1979], ["O", "18h", 0.14, 0.86, 0.9416]], "relaxed_in": "r²SCAN+rVV10", "starting_structure": "a measured one from the Crystallography Open Database"}, "values": {"mean_charges_e": {"Co": 0.64, "C": 0.12, "O": -1.19}, "charges_of_unlike_sites_e": {"C1": 1.07, "C2": 0.99, "C3": 0.0, "C4": -0.01, "C5": 0.01, "C6": 0.01, "C7": 0.0, "C8": 0.0}, "mean_basin_volumes_Å3": {"Co": 10.8, "C": 10.0, "O": 19.7}}, "ground_state": {"method": "r²SCAN+rVV10", "program": "our DFT code", "energy_above_hull_meV_per_atom": 407, "magnetic_order": "none"}, "notes_on_the_results": {"notes": ["The basins leave out 4% of the cell, where the density is under 0.001 electrons per bohr³.", "The remaining notes are on the crystal's structure and ground state.", "In an intermetallic compound, boride, carbide or silicide of a transition metal, the gap in r²SCAN+rVV10 can be too wide as well as too narrow."]}, "run_times": {"this_property": ["Our DFT code, r²SCAN+rVV10 single point with Bader charges (78 atoms, 50 k-points): 58 s on 16 vCPUs (Intel Xeon)."]}}